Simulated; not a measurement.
{"formula": "Sc5As4S", "space_group": "Immm", "property": "electron–phonon coupling and superconductivity", "method": {"name": "Harmonic phonons and their coupling to the electrons by linear response in r²SCAN, without spin–orbit coupling, and then the isotropic Eliashberg equations, with an assumed μ* of 0.13, the conventional value (arXiv:cond-mat/9604124), which we take at the phonons' root mean square energy", "program": "dft", "known_error": "In our tests on 39 superconductors it gave 0.3 to 5.5 times the measured transition temperature, and typically 1.3 times, on 20 its λ was typically 1.5 times the value inferred from experiment, and a few metals that hardly superconduct, or don't, got transitions of up to 12 K."}, "notes": ["The mesh of phonons stands for a supercell 12 Å wide. The electrons' smearing of 0.4 eV, with which the phonons were calculated, can hide a weak charge-density wave. For the sums over the Fermi surface, the phonons and their coupling were interpolated onto a much denser mesh.", "A transition temperature of zero means that none was found down to 0.1 K."], "caution": "Some of these results are doubtful; see the notes after them.", "structure": {"cell": {"a": 3.839, "b": 5.425, "c": 19.173}, "sites": [["Sc", "2a", 0, 0, 0], ["Sc", "4i", 0, 0, 0.2001], ["Sc", "4i", 0, 0, 0.3998], ["As", "4j", 0.5, 0, 0.0989], ["As", "4j", 0.5, 0, 0.3014], ["S", "2d", 0.5, 0, 0.5]], "relaxed_in": "r²SCAN", "starting_structure": "a calculated one from the Alexandria database"}, "values": {"electron_phonon_coupling_lambda": 0.16, "lambda_by_the_element_that_moves": {"Sc": 0.09, "As": 0.06, "S": 0.02}, "three_lowest_branches_share_of_lambda_percent": 6, "most_strongly_coupled_share_of_the_zone_that_gives_half_of_lambda_percent": 38, "superconducting_temperature_K": 0.0, "superconducting_temperature_at_other_mu_star_K": {"0.10": 0, "0.16": 0}, "superconducting_temperature_anisotropic_K": 0.0, "sommerfeld_coefficient_with_phonon_enhancement_mJ_per_K2_per_mol_of_formula_units": 5.6, "states_of_both_spins_at_fermi_level_per_eV_per_atom": 0.2, "plasma_energy_eV": 3.5, "root_mean_square_fermi_speed_1e6_m_per_s": 0.68, "coupling_weighted_logarithmic_mean_phonon_energy_meV": 25, "coupling_weighted_root_mean_square_phonon_energy_meV": 27, "lambda_times_mean_square_phonon_energy_meV2": 120, "phonon_energy_below_which_half_of_lambda_lies_meV": 29, "highest_phonon_energy_meV": 36}, "ground_state": {"method": "r²SCAN", "program": "dft", "energy_above_hull_meV_per_atom": 3, "magnetic_order": "none"}, "notes_on_the_results": {"notes": ["With an eighth of the points on the mesh for the Fermi surface, λ comes out within 1%. The full mesh's density of states is within 3% of the converged one. The phonons' own mesh wasn't refined. The phonons were calculated directly at none of the wavevectors that would double the primitive cell, so an instability there could be missed."]}, "run_times": {"this_property": ["r²SCAN single point, 2 runs (10 atoms): 4 s (48 k-points) and 16 s (480 k-points) on 4 vCPUs (Intel Xeon 6975P-C).", "r²SCAN relaxation (10 atoms, 240 k-points, 2 steps): 18 s on 4 vCPUs (Intel Xeon 6975P-C).", "r²SCAN DFPT electron–phonon coupling with its ground state, Boltzmann resistivity and Eliashberg equations (10 atoms, 243 k-points, 9-point q-mesh, 4,608-point fine k- and q-mesh): 28 min on 60 vCPUs (Intel Xeon).", "Together these used 28 vCPU-hours."]}}